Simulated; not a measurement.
{"series": "Core levels after adsorption of butyl compounds, BuX, on amorphous SiO₂ with 4.1 F per nm²", "what_changes": "the head group X", "about": "These values are gathered from the members' own records, and the series may have further members that aren't given here. A pair of members is compared in the methods that have both. The methods disagree on it if two put it in opposite orders, each by more than any stated margin, and it's otherwise too close to tell if one is within that margin. Signs are counted likewise. A percentage is null where the mean size is within the margin. Agreement between methods doesn't show that they're right.", "quantities": [{"quantity": "shift of the named atom's line from the free molecule's, in eV", "methods_and_checks": ["Plane-wave PAW DFT in VASP 6.6.1, as the difference of total energies with and without a core hole, corrected on a surface for the hole's periodic images. Each functional takes the same structure, which r²SCAN+rVV10 in our DFT code relaxed, mostly from a learned potential's proposal. Each element's binding energies are tied to one measured line, so the functionals' agreement on their size shows little, and it's their changes between members that test them. The runs have a frozen core, and on our test molecules r²SCAN's 2p shifts of Al, Si, P and S were on average 6 to 7% larger than all-electron PySCF's, by up to 0.6 eV, and some metals' were off by as large a share or more. A small shift whose initial- and final-state parts nearly cancel can be off by a larger one. A member with unlike atoms of an element gives the sort that its note names. Unless the quantity names an element, that atom can be of another element from one member to the next, as the one that binds comes first. Outside metals each face has its own zero, its vacuum level, so a change of binding energy between faces includes that of their potentials, and spectra wouldn't show it as it stands. Members can differ in their site and coverage, and their own records have the known errors."], "members": [{"member": "BuNH2", "note": "1s of N in BuNH2, bonded to 2 H and C, and to Si of the surface; counted from free BuNH2's N bonded to 2 H and C; its sort is unchecked against measurements", "r²SCAN": 2.54, "HSE06": 2.59, "PBEsol": 2.43}, {"member": "BuPO3H2", "note": "2p3/2 of P in BuPO3H2, bonded to 3 O and C; counted from free BuPO3H2's P bonded to 3 O and C; its sort is unchecked against measurements", "r²SCAN": 1.67, "HSE06": 1.69, "PBEsol": 1.53}], "agreement": {"margin": 0.1, "all methods": {"on_each_member's_sign": {"agree": 2, "disagree": 0}, "on_each_pair's_order": {"agree": 1, "disagree": 0}}, "HSE06 against r²SCAN": {"on_each_member's_sign": {"agree": 2, "disagree": 0}, "on_each_pair's_order": {"agree": 1, "disagree": 0}, "mean_difference": 0.035, "mean_absolute_difference_as_percent_of_the_mean_size": 1.7, "mean_absolute_difference_in_changes_between_members_as_percent_of_their_mean_size": 3.4}, "PBEsol against r²SCAN": {"on_each_member's_sign": {"agree": 2, "disagree": 0}, "on_each_pair's_order": {"agree": 1, "disagree": 0}, "mean_difference": -0.125, "mean_absolute_difference_as_percent_of_the_mean_size": 5.9, "mean_absolute_difference_in_changes_between_members_as_percent_of_their_mean_size": 3.4}}}, {"quantity": "C 1s binding energy from the clean face's vacuum level, in eV", "methods_and_checks": ["Plane-wave PAW DFT in VASP 6.6.1, as the difference of total energies with and without a core hole, corrected on a surface for the hole's periodic images. Each functional takes the same structure, which r²SCAN+rVV10 in our DFT code relaxed, mostly from a learned potential's proposal. Each element's binding energies are tied to one measured line, so the functionals' agreement on their size shows little, and it's their changes between members that test them. The runs have a frozen core, and on our test molecules r²SCAN's 2p shifts of Al, Si, P and S were on average 6 to 7% larger than all-electron PySCF's, by up to 0.6 eV, and some metals' were off by as large a share or more. A small shift whose initial- and final-state parts nearly cancel can be off by a larger one. A member with unlike atoms of an element gives the sort that its note names. Unless the quantity names an element, that atom can be of another element from one member to the next, as the one that binds comes first. Outside metals each face has its own zero, its vacuum level, so a change of binding energy between faces includes that of their potentials, and spectra wouldn't show it as it stands. Members can differ in their site and coverage, and their own records have the known errors."], "members": [{"member": "BuNH2", "note": "1s of C in BuNH2, bonded to 2 H, N and C; its sort is unchecked against measurements", "r²SCAN": 292.59, "HSE06": 292.65, "PBEsol": 292.51}, {"member": "BuPO3H2", "note": "1s of C in BuPO3H2, bonded to 2 H, C and P; its sort is unchecked against measurements", "r²SCAN": 291.76, "HSE06": 291.85, "PBEsol": 291.74}], "agreement": {"margin": 0.1, "all methods": {"on_each_member's_sign": {"agree": 2, "disagree": 0}, "on_each_pair's_order": {"agree": 1, "disagree": 0}}, "HSE06 against r²SCAN": {"on_each_member's_sign": {"agree": 2, "disagree": 0}, "on_each_pair's_order": {"agree": 1, "disagree": 0}, "mean_difference": 0.075, "mean_absolute_difference_as_percent_of_the_mean_size": 0.0, "mean_absolute_difference_in_changes_between_members_as_percent_of_their_mean_size": 3.6}, "PBEsol against r²SCAN": {"on_each_member's_sign": {"agree": 2, "disagree": 0}, "on_each_pair's_order": {"agree": 1, "disagree": 0}, "mean_difference": -0.05, "mean_absolute_difference_as_percent_of_the_mean_size": 0.0, "mean_absolute_difference_in_changes_between_members_as_percent_of_their_mean_size": 7.2}}}, {"quantity": "shift from the substrate's own line, of a surface atom that the species has changed, in eV", "methods_and_checks": ["Plane-wave PAW DFT in VASP 6.6.1, as the difference of total energies with and without a core hole, corrected on a surface for the hole's periodic images. Each functional takes the same structure, which r²SCAN+rVV10 in our DFT code relaxed, mostly from a learned potential's proposal. Each element's binding energies are tied to one measured line, so the functionals' agreement on their size shows little, and it's their changes between members that test them. The runs have a frozen core, and on our test molecules r²SCAN's 2p shifts of Al, Si, P and S were on average 6 to 7% larger than all-electron PySCF's, by up to 0.6 eV, and some metals' were off by as large a share or more. A small shift whose initial- and final-state parts nearly cancel can be off by a larger one. A member with unlike atoms of an element gives the sort that its note names. Unless the quantity names an element, that atom can be of another element from one member to the next, as the one that binds comes first. Outside metals each face has its own zero, its vacuum level, so a change of binding energy between faces includes that of their potentials, and spectra wouldn't show it as it stands. Members can differ in their site and coverage, and their own records have the known errors."], "members": [{"member": "BuNH2", "note": "2p3/2 of surface Si bonded to 4 O, and to N of the species; its sort is unchecked against measurements", "r²SCAN": -0.21, "HSE06": -0.2, "PBEsol": -0.22}, {"member": "BuPO3H2", "note": "2p3/2 of surface Si bonded to 4 O, and to O of the species; its sort is unchecked against measurements", "r²SCAN": 0.05, "HSE06": 0.05, "PBEsol": 0.02}], "agreement": {"margin": 0.1, "all methods": {"on_each_member's_sign": {"agree": 1, "disagree": 0, "too_close_to_tell": 1}, "on_each_pair's_order": {"agree": 1, "disagree": 0}}, "HSE06 against r²SCAN": {"on_each_member's_sign": {"agree": 1, "disagree": 0, "too_close_to_tell": 1}, "on_each_pair's_order": {"agree": 1, "disagree": 0}, "mean_difference": 0.005, "mean_absolute_difference_as_percent_of_the_mean_size": 3.8, "mean_absolute_difference_in_changes_between_members_as_percent_of_their_mean_size": 3.8}, "PBEsol against r²SCAN": {"on_each_member's_sign": {"agree": 1, "disagree": 0, "too_close_to_tell": 1}, "on_each_pair's_order": {"agree": 1, "disagree": 0}, "mean_difference": -0.02, "mean_absolute_difference_as_percent_of_the_mean_size": 15.4, "mean_absolute_difference_in_changes_between_members_as_percent_of_their_mean_size": 7.7}}}]}